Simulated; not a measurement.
{"reaction": "BMe2F → BMe2 + F", "what": "Loss of F from fluorodimethylborane as a radical, in the gas", "ligands": {"Me": "methyl"}, "about": "Each species is calculated as one uncharged molecule in vacuum, in its lowest form found, whatever its form in a real solid, liquid or vapour. Molecules are chosen to fill series, and some have never been made.", "series": ["Loss of F from MMe2F as a radical, in the gas", "Loss of X from BMe2X as a radical, in the gas", "Loss of F from BFZ2 as a radical, in the gas", "Loss of F from BFₙMe₃₋ₙ as a radical, in the gas"], "method": {"program": "The DFT code, in Gaussian basis sets, with all electrons and scalar relativity (X2C).", "structures": "Shapes, conformers and spins were searched with the learned potential OrbMol-v2. The lowest few of each spin were then relaxed in PBE0-D3(BJ), which also gave the harmonic vibrations. That used x2c-TZVPPall on C and H, and the energies' basis on other atoms.", "energies": "Single points on those structures, each with a search for lower electronic states, in x2c-TZVPPall (quadruple zeta from K on) with added diffuse functions, and with no counterpoise correction. Open shells are unrestricted, and so is a singlet where that lowers it. Each species has the spin that is lowest in ωB97M-V, which is the main method. ωB97M(2) is a double hybrid.", "CCSD(T)": "On restricted Hartree–Fock orbitals, in x2c-TZVPPall, plus MP2's change on going to x2c-QZVPPall with added diffuse functions. Hf to Hg instead have cc-pwCVTZ-PP and cc-pwCVQZ-PP, with core potentials. The valence is correlated, with any shells just under it, and the rest is frozen. It isn't extrapolated to a complete basis.", "thermal_terms": "An ideal gas at 1 bar, of rigid rotors with PBE0-D3(BJ)'s unscaled harmonic vibrations. The entropy of modes under about 100 cm⁻¹ is damped by Grimme's formula. Only one conformer counts, so entropies and free energies of floppy molecules are rough. All the methods share these terms, and the spin–orbit shift.", "charges_and_bond_orders": "Intrinsic charges and spin populations come from the DFT code's own form of intrinsic atomic orbitals, and bond orders are Wiberg–Mayer indices in similar orbitals.", "spin_orbit_coupling": "Only degenerate radicals' first-order lowering is counted, from their PBE0 orbitals, or for a free atom from the DFT code's built-in PBE atom."}, "check_against_measurements": "This reaction counts as unchecked, as the check had too few cases like it. On 36 measured main-group bond enthalpies (nearly all to H, halogens or alkyls, and none of them to Ga or In), ωB97M-V is off by a mean of 10 kJ/mol (3.1%), and passes the marks that were set beforehand.", "check_of_the_search": "Of 139 random reactions that were searched again, with 2.5 times the effort and other random starts, 0 of 263 species and 2 of 32 saddles came out over 4 kJ/mol lower. The largest fall in a barrier was 41 kJ/mol (13%). The reaction enthalpies moved by a mean of 0.1 kJ/mol (0.04%). That leaves out 1 whose repeat hadn't ended.", "products_less_reactants": {"enthalpy_at_298_K_kJ_per_mol": {"ωB97M-V": 712.9, "PBE0-D3(BJ)": 689.0, "r²SCAN-D4": 690.5, "ωB97M(2)": 708.2, "CCSD(T)": 707.6}, "agreement": "The 5 values agree on its sign. They span 24 kJ/mol, or 3% of ωB97M-V's.", "its_parts_kJ_per_mol": {"ωB97M-V electronic energy": 725.2, "spin–orbit shift": -1.7, "PBE0-D3(BJ) zero-point energy": -15.2, "heating to 298 K": 4.6}, "PBE0-D3(BJ)_entropy_at_298_K_J_per_mol_K": 145, "ωB97M-V_Gibbs_energy_at_1_bar_kJ_per_mol": {"298 K": 670, "500 K": 639, "700 K": 608}, "D3(BJ)_dispersion's_part_of_PBE0's_value_kJ_per_mol": 1.3}, "the_broken_bond_in_PBE0-D3(BJ)": {"ligand": "F", "distances_Å": {"B–F": 1.338}, "bond_order": 1.0, "relaxed_force_constant_N_per_m": 609, "ligand's_intrinsic_charge_e": -0.35, "ligand's_Bader_charge_e": -0.84, "electronic_energy_to_part_the_unrelaxed_fragments_kJ_per_mol": 703, "their_relaxation_afterwards_kJ_per_mol": {"the rest": -2, "the ligand": 0}}, "ceilings_on_the_rate": {"method": "A rough ceiling, as no path was searched: the equilibrium constant, times the rate at which the two products would rejoin if every collision of hard spheres 5 Å across did so, and at most kT/h. A barrier to rejoining, a change of spin or the need to line up makes the real rate lower, perhaps by powers of ten. It's the forward rate alone, in the high-pressure limit, so a small molecule at a reactor's pressure can be far slower, and a surface far faster. The rates aren't checked against measurements, and an error of 10 kJ/mol changes one 8-fold at 300 °C. The methods share their entropies, whose error can be tenfold too, and isn't in the spread.", "200 °C": {"log10_of_the_rate_per_s": {"ωB97M-V": -61.0, "PBE0-D3(BJ)": -58.3, "r²SCAN-D4": -58.5, "ωB97M(2)": -60.5, "CCSD(T)": -60.4}, "spread_across_methods_in_powers_of_ten": 2.6, "in_ωB97M-V": {"set_by": "the products' parting", "ΔH_kJ_per_mol": 714, "log10_of_the_prefactor_of_exp(−ΔH/RT)_per_s": 17.9}}, "300 °C": {"log10_of_the_rate_per_s": {"ωB97M-V": -47.2, "PBE0-D3(BJ)": -45.0, "r²SCAN-D4": -45.2, "ωB97M(2)": -46.8, "CCSD(T)": -46.7}, "spread_across_methods_in_powers_of_ten": 2.2, "in_ωB97M-V": {"set_by": "the products' parting", "ΔH_kJ_per_mol": 715, "log10_of_the_prefactor_of_exp(−ΔH/RT)_per_s": 17.9}}, "400 °C": {"log10_of_the_rate_per_s": {"ωB97M-V": -37.5, "PBE0-D3(BJ)": -35.7, "r²SCAN-D4": -35.8, "ωB97M(2)": -37.2, "CCSD(T)": -37.1}, "spread_across_methods_in_powers_of_ten": 1.9, "in_ωB97M-V": {"set_by": "the products' parting", "ΔH_kJ_per_mol": 715, "log10_of_the_prefactor_of_exp(−ΔH/RT)_per_s": 18.0}}}, "species": [{"species": "BMe2F", "name": "fluorodimethylborane", "formula": "C2H6BF", "spin": "singlet", "starts_relaxed": {"by the learned potential": 16, "by DFT, until clearly higher": 1}, "in_PBE0-D3(BJ)": {"bonds_to_the_centre": [{"ligand": "Me", "count": 2, "distances_Å": {"B–C": 1.562}, "bond_order": 1.01, "relaxed_force_constant_N_per_m": 379, "ligand's_intrinsic_charge_e": -0.15}, {"ligand": "F", "count": 1, "distances_Å": {"B–F": 1.338}, "bond_order": 1.0, "relaxed_force_constant_N_per_m": 609, "ligand's_intrinsic_charge_e": -0.35}], "angles_degrees": {"C–B–C": [125], "C–B–F": [117, 118]}, "centre's_charge_e": {"intrinsic": 0.64, "Bader": 2.16}, "dipole_moment_D": 1.4, "highest_filled_level_eV": -8.7, "orbital_gap_eV": 8.48, "zero_point_energy_kJ_per_mol": 208.5, "entropy_at_298_K_J_per_mol_K": 305, "strongest_harmonic_infrared_bands_[cm⁻¹,km/mol]": [[956, 42], [1177, 78], [1286, 64], [1349, 412], [3145, 26]], "atoms_Å": "B 0.000 0.000 0.000; C 1.130 -0.659 -0.853; H 1.993 -0.005 -0.988; H 0.724 -0.857 -1.853; H 1.457 -1.623 -0.459; C -1.028 -0.779 0.881; H -0.557 -0.980 1.852; H -1.940 -0.213 1.077; H -1.283 -1.755 0.463; F -0.095 1.334 -0.031"}}, {"species": "BMe2", "name": "dimethylboron", "formula": "C2H6B", "spin": "doublet", "⟨S²⟩_in_ωB97M-V": 0.751, "starts_relaxed": {"by the learned potential": 16, "by DFT, until clearly higher": 1}, "in_PBE0-D3(BJ)": {"bonds_to_the_centre": [{"ligand": "Me", "count": 2, "distances_Å": {"B–C": 1.544}, "bond_order": 1.09, "relaxed_force_constant_N_per_m": 382, "ligand's_intrinsic_charge_e": -0.12}], "angles_degrees": {"C–B–C": [129]}, "centre's_charge_e": {"intrinsic": 0.25, "Bader": 1.37}, "centre's_intrinsic_spin_population": 0.91, "dipole_moment_D": 1.06, "highest_filled_level_eV": -4.94, "orbital_gap_eV": 4.09, "zero_point_energy_kJ_per_mol": 193.3, "entropy_at_298_K_J_per_mol_K": 291, "strongest_harmonic_infrared_bands_[cm⁻¹,km/mol]": [[1009, 20], [1174, 29], [1328, 125], [1450, 16], [3056, 39]], "atoms_Å": "B 0.000 0.000 0.000; C -0.591 -1.391 -0.316; H -1.678 -1.278 -0.183; H -0.285 -2.186 0.365; H -0.435 -1.714 -1.353; C 0.295 1.178 -0.953; H -0.325 1.179 -1.859; H 1.333 1.023 -1.287; H 0.269 2.165 -0.491"}}, {"species": "F", "name": "fluorine atom", "formula": "F", "smiles": "[F]", "spin": "doublet", "⟨S²⟩_in_ωB97M-V": 0.752}], "run_times": ["search over shapes, conformers and spins, with the learned potential OrbMol-v2, 2 runs (9 to 10 atoms): 27 to 29 s each on 4 vCPUs (AMD EPYC).", "PBE0-D3(BJ) relaxations and vibrations, in the DFT code, 3 runs (1 to 10 atoms): 4 to 60 s each on 4 vCPUs (AMD EPYC).", "single points in four functionals, with PBE0's charges and bond orders, in the DFT code, 3 runs (1 to 10 atoms): 3 to 56 s each on 4 vCPUs (AMD EPYC).", "CCSD(T) in a triple-zeta basis, and MP2 in a quadruple-zeta one, in the DFT code, 2 runs (9 to 10 atoms): 22 to 32 s each on 8 vCPUs (AMD EPYC).", "CCSD(T) in a triple-zeta basis, and MP2 in a quadruple-zeta one, in the DFT code (1 atoms): 4 s on 4 vCPUs (AMD EPYC).", "PBE0-D3(BJ) single points of the two unrelaxed fragments, in the DFT code (9 atoms): 6 s on 4 vCPUs (AMD EPYC)."]}